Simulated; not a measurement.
{"formula": "AlVO4", "space_group": "C2/m", "property": "point defect", "of": {"defect": "Si on V's site"}, "method": {"name": "r²SCAN supercell at one k-point, searched from several starting structures in PBEsol, relaxed in VASP, given its energies by single points in our DFT code, corrected for its size, and set against HSE06's band edges", "program": "VASP 6.6.1 for the supercells' structures, with our DFT code for their energies, our DFT code for the band edges and the permittivity, and pydefect 0.10.1 for the correction", "known_error": "Twenty-four acceptors' levels were 0.26 eV from measured ones on average, and mostly too deep; formation energies were 0.5 eV off for Schottky and Frenkel pairs, nearly all in halides, and a like calculation of neutral oxygen vacancies was 0.8 eV off. All those tests but the oxygen vacancies' had VASP's energies for the supercells, and not our DFT code's. The cells weren't relaxed again in our DFT code, which would usually change the energies only slightly. A capture's relaxation and emission peak are more sensitive to that."}, "notes": ["Charges from +1 to −1 were calculated, in a supercell of 96 atoms whose images lie 9.6 Å apart. There, at one mean-value k-point, away from Γ, VASP relaxed ten defect structures with PBEsol, and then, with r²SCAN, the best at each charge that the defect held. A relaxation stops, often at its first step in the second functional, once it is predicted to gain under 4 meV more in the first or 8 meV in the second, and that gain is counted. One that runs out of steps may have up to 50 meV left. The size correction (after Kumagai and Oba) uses a static permittivity of 11 to 32 by axis.", "O₂ is taken as no richer than at 1000 K and 1 bar, and all else is at 0 K.", "Each charge's spin was chosen at a k-point that splits degenerate levels, and in PBEsol unless another came close there, so a higher one may be the true one. Only the nearest neighbours are listed, so longer bonds may be left out. In such a compound of V, HSE06's gap may be too wide as well as too narrow, and the levels' depths err with it. The edges' error also passes into the formation energies of charged states, and of those with a shallow or localised carrier.", "The remaining notes are on the crystal's structure and ground state.", "In our tests on thirteen oxides of pentavalent V, the gap in r²SCAN was from 13% narrower than the measured one to 30% wider, and more often wider."], "caution": "Some of these results are doubtful; see the notes after them.", "structure": {"cell": {"a": 11.665, "b": 3.601, "c": 6.372, "beta": 107.87}, "sites": [["Al", "4i", 0.2053, 0, 0.3179], ["V", "4i", 0.1012, 0, 0.7386], ["O", "4i", 0.0515, 0, 0.3465], ["O", "4i", 0.1405, 0, 0.0088], ["O", "4i", 0.2616, 0, 0.6476], ["O", "4i", 0.3667, 0, 0.3027]], "relaxed_in": "r²SCAN", "starting_structure": "a calculated one from the Alexandria database"}, "values": {"host_band_gap_eV": 3.87, "stable_charges": [0, -1], "further_charges_may_be_stable": true, "transition_levels": [{"charges": "0/-1", "above_valence_band_eV": 1.55, "below_conduction_band_eV": 2.32}], "formation_energy_with_fermi_level_at_valence_band_top_eV": {"0": 2.81, "-1": 4.36}, "formation_energy_with_fermi_level_in_mid_gap_eV": 2.42, "growth_for_these_energies": {"favours_the_defect": "most", "chemical_potentials_from_elements_at_0_K_eV": {"Si": -6.86, "V": -6.04}, "in_equilibrium_with": ["O₂ gas at 1000 K and 1 bar", "solid SiO₂ from the Materials Project", "solid Al₂SiO₅ from the Materials Project"]}, "unpaired_electrons": {"0": 1, "-1": 0}, "capture_of_a_carrier": {"charge_before": 0, "captures": "electron", "zero_phonon_line_eV": 2.32, "relaxation_energy_eV": null, "mean_phonon_energy_meV": null, "huang_rhys_factor": null, "classical_barrier_to_nonradiative_capture_eV": null, "emission_peak_if_radiative_eV": null, "emission_width_at_300_K_eV": null}}, "ground_state": {"method": "r²SCAN", "program": "our DFT code", "energy_above_hull_meV_per_atom": 11, "magnetic_order": "none"}, "notes_on_the_results": {"notes": ["Aligned by the mean electrostatic potential, HSE06's valence-band top lies 0.72 eV below r²SCAN's, and its conduction-band bottom 0.48 eV above r²SCAN's, whose gap is 2.68 eV with the supercell's settings. Unless it is said below, a deep level stays put while those edges move, so its depth changes by that edge's shift.", "The formation energies and levels are from single points in our DFT code with r²SCAN, at the same k-point, on the structures that VASP relaxed: the perfect cell's and the defect's at charges of +1, 0 and −1. The elements' energies are our DFT code's too, as the chemical potentials are. The structures, the spins, the orbitals that decide which states count and the relaxation that follows a capture are VASP's. So are r²SCAN's own gap and band edges above, and the energy by which the perfect crystal traps a carrier, which therefore compares only roughly with the energies here.", "At a charge of −1, it has 5 O at 1.60 to 1.95 Å, where V had 5 O at 1.64 to 2.12 Å. At a charge of 0, with one unpaired electron and 63% of the atoms' spin on one O, it has 6 O at 1.68 to 1.94 Å, where V had 5 O at 1.64 to 2.12 Å, and lies 0.3 Å off the site. At a charge of +1, with two unpaired electrons and 64% of the atoms' spin on two O, it has 6 O at 1.71 to 1.84 Å, where V had 4 O at 1.64 to 1.87 Å, and lies 0.3 Å off the site.", "At a charge of 0 the defect can capture an electron from the conduction-band bottom, which frees 2.32 eV. The energy that the atoms then give to phonons is too sensitive to the small forces that were left on the initial structure, so it isn't given, and nor is what follows from it. Any error in HSE06's gap passes into these energies. The electron is taken from its band's edge, though by this method it first traps itself in this crystal, by 0.48 eV, which would lower the zero-phonon line by as much.", "At a charge of +1, but for the move of the valence-band top to HSE06's, holes are bound hardly more deeply than in the perfect crystal, if at all, and may lie on the host. So that charge isn't counted. Whether a charge more positive than 0 is stable isn't known, since that turns on an energy that this method can't give.", "These numbers aren't settled, and are only for information. With the Fermi level at the valence-band top, the formation energy came out at 1.86 eV at a charge of +1. Counted from the valence-band top, the runs put the level (+1/0) at 0.94 eV.", "The remaining notes are on the crystal's structure and ground state.", "The crystal lies 11 meV per atom above another structure of this formula, one from the Materials Project in space group P-1."]}, "run_times": {"this_property": ["Our DFT code, r²SCAN single point (12 atoms, 80 k-points): 7 s on 4 vCPUs (Intel Xeon).", "Our DFT code, HSE06 single point with band energies (12 atoms, 80 k-points, bands at 8 k-points): 76 s on 16 vCPUs (Intel Xeon).", "Our DFT code, r²SCAN single point with band energies (12 atoms, 196 k-points, bands at 4 k-points): 13 s on 4 vCPUs (Intel Xeon).", "Our DFT code, r²SCAN DFPT Γ-point phonons, permittivity and Born charges with their ground state (12 atoms, 120 k-points, further k-points of its own for the field's response): 20 s on 16 vCPUs (AMD EPYC).", "pydefect, finite-size charge corrections, 11 runs: 2 to 4 s each on 4 vCPUs, summing to 28 s.", "Our DFT code, r²SCAN single point, 4 runs (96 atoms, 1 k-point): from 39 s to 77 s (charged cell) on 4 vCPUs (Intel Xeon), summing to 4.0 min.", "Its runs, timed or not, include those on the perfect crystal, and any on an element, but not those behind its hull of competing phases."]}}